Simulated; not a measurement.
{"material": "amorphous SiO₂/largely crystalline HfO₂ with an oxide layer of 75% Ga and 25% Te", "family": "dipole layers between amorphous silica and largely crystalline hafnia", "design": {"dopant": "Te", "codopant": "Ga", "share": 75}, "added_cations_1e14_per_cm2": {"Ga": 5.44, "Te": 1.81}, "method": "Learned potentials made this structure. NEP89 quenched the two films, and PET-MAD relaxed them, and then, with every mass set to 25 u, melted the middle of the stack at 5000 K, held it at 3200 K for 4.5 ps, cooled it to 1400 K in 9 ps and then to 100 K, and relaxed it. r²SCAN at 500 eV (PAW, Γ point, dipole correction) then relaxed it for up to 12 steps, towards 0.12 eV/Å. Atoms tagged 0 stayed where the potentials put them, and those tagged 2 moved as one body. The undoped stacks' and crystalline oxides' values were calculated beforehand in the DFT code, with the same PAW files. A threshold shift is the vacuum step of a blank, which is the same stack with a layer of HfO₂, less this stack's.", "check_against_measurements": "This method missed its check: for six elements, differences between mean shifts were 0.32 V off, where 0.25 was allowed and predicting no change gives 0.44. That supports a large change's direction, and not its size. The other quantities are unchecked. No measured shift was compared for Ga. No measured shift was compared for Te.", "limits": "There is no silicon channel, gate metal or fixed charge, and the layer was put at the interface by hand. The potentials have no explicit long-range electrostatics. PET-MAD's energies favour large dipoles more than r²SCAN's do, so it probably exaggerates differences between layers. The slab's free faces can set its gap. The melt's height is fixed by an assumed volume for each oxide, which the added thickness mostly repeats.", "note": "This is one small glass. Its step scatters from glass to glass by 0.6 to 1.2 V, depending on the layer, so only the mean of many is a prediction. A state's shares are as the DFT code divides it among the atoms, and another division would give other shares.", "zero_of_the_shifts": "The blank only adds HfO₂ to HfO₂, which should shift nothing, yet its vacuum step lies 0.26 ± 0.05 V from that of the stack with no layer, for an unknown cause. So the zero of these shifts is unsure by about that much, and those from the blank were mostly more negative than the measured ones. This layer's mean shift is negative from the blank and positive from the stack with no layer, so the calculation doesn't show which way it moves a threshold.", "threshold_shift_of_all_cells_V": {"mean": -0.071, "standard_error": 0.067, "cells": 128, "mean_from_the_stack_with_no_layer": 0.193}, "r2SCAN": {"vacuum_step_hafnia_less_silica_eV": -1.708, "slab_gap_eV": 3.995, "highest_filled_state_shares": {"O": 0.79, "Si": 0.02, "Hf": 0.01, "Ga": 0.01, "Te": 0.18}, "lowest_empty_state_shares": {"O": 0.46, "Si": 0.01, "Hf": 0.07, "Ga": 0.04, "Te": 0.43}, "threshold_shift_V": -0.187, "largest_force_left_eV_per_angstrom": 0.192, "dopants": {"Ga": {"effective_coordination_number": 4.3, "oxygen_bond_angstrom": 1.885, "share_of_its_oxygens_on_Si": 0.38, "share_of_its_oxygens_on_Hf": 0.71}, "Te": {"effective_coordination_number": 3.34, "oxygen_bond_angstrom": 1.925, "share_of_its_oxygens_on_Si": 0.43, "share_of_its_oxygens_on_Hf": 0.43}}, "Si_O_Si_bridges": 40, "oxygens_on_one_Si": 17, "O_O_bonds": 0}, "structure_from_the_learned_potentials": {"cell_angstrom": [10.5, 10.5, 29.0], "elements": "O O O O Si Si O Si Si Si Si O O Si O O O O Si O O O Si O O O Si Si O Si Si Si Si O O O O Si O O O Si O Si O O O O Si O O O O O O Si Si O Si O O O O O Si O O O O Si O O Hf O O O O O O O O O O O O O O Hf O Hf O Hf O O Hf O O O O O Hf Hf O Hf O O O O O Hf O Hf Hf Hf O Hf O Hf O Hf O O O O O O Hf Hf Hf O Hf O O O Hf Hf Hf O O O O Hf Hf O O Ga O O O O O Ga O O Ga O Ga Ga Te O O Ga O Te O", "tags": "111001101011111101001001001001000101011101111011100000110100111010100101112111121122211222112212121121212222222112221212121211122212112121121112111111111111111111111", "positions_angstrom": [[9.894, 3.409, 12.152], [7.098, 0.614, 11.658], [1.303, 1.669, 12.622], [1.158, 9.436, 7.326], [10.282, 9.322, 8.132], [8.13, 0.057, 12.778], [1.748, 2.945, 10.353], [3.871, 9.848, 6.64], [10.234, 1.832, 12.243], [7.702, 5.45, 6.592], [3.866, 0.21, 9.508], [3.775, 6.956, 10.778], [1.61, 5.428, 11.189], [10.039, 5.807, 16.176], [2.24, 6.984, 13.178], [7.695, 4.697, 13.105], [6.388, 6.367, 6.392], [10.102, 0.752, 11.019], [8.786, 3.986, 8.985], [4.925, 8.612, 6.47], [10.309, 4.434, 9.357], [4.45, 1.598, 8.962], [5.206, 7.167, 7.153], [8.82, 9.202, 12.025], [5.641, 7.363, 8.718], [8.546, 9.056, 5.552], [2.86, 6.185, 11.927], [4.771, 2.083, 7.448], [7.656, 3.997, 5.857], [1.32, 4.456, 9.931], [1.164, 9.407, 5.714], [3.706, 4.853, 8.048], [9.131, 0.048, 5.955], [4.779, 4.972, 9.266], [3.899, 6.18, 7.113], [8.071, 3.816, 10.439], [9.299, 10.493, 7.585], [8.712, 4.496, 11.797], [7.322, 10.102, 14.072], [4.831, 0.224, 12.805], [9.624, 7.906, 7.672], [10.292, 9.622, 11.284], [3.98, 5.156, 12.548], [6.729, 8.835, 14.886], [5.09, 9.984, 10.222], [0.422, 7.996, 5.306], [3.695, 2.602, 12.185], [6.318, 6.176, 11.028], [5.131, 6.41, 9.983], [3.931, 3.467, 7.217], [6.352, 2.299, 7.316], [4.395, 0.877, 6.405], [0.125, 0.099, 5.249], [2.744, 9.601, 5.455], [9.978, 4.498, 15.098], [2.417, 1.952, 11.444], [9.46, 7.758, 6.036], [0.786, 9.12, 12.447], [7.792, 2.586, 6.663], [8.871, 6.288, 5.816], [9.111, 6.063, 11.619], [2.078, 8.918, 15.215], [7.122, 7.428, 14.212], [8.246, 1.367, 5.673], [5.794, 10.125, 11.644], [8.867, 2.793, 7.874], [2.735, 0.569, 10.627], [2.251, 5.004, 8.747], [7.91, 5.144, 8.197], [3.699, 3.773, 13.325], [3.472, 9.816, 8.228], [10.471, 9.144, 9.745], [1.408, 0.294, 15.819], [5.121, 9.07, 15.132], [1.46, 9.444, 23.749], [1.398, 2.376, 16.305], [2.76, 4.19, 18.175], [5.449, 3.548, 17.439], [4.83, 3.589, 14.516], [6.703, 5.945, 23.751], [3.226, 9.541, 20.037], [1.357, 0.202, 17.847], [1.775, 7.693, 21.932], [9.518, 9.448, 23.699], [9.514, 5.953, 23.706], [3.762, 1.123, 17.944], [3.088, 2.396, 20.103], [5.555, 0.696, 23.32], [4.305, 4.203, 21.739], [8.147, 5.949, 22.229], [5.68, 9.427, 19.776], [4.641, 7.6, 19.553], [4.305, 0.696, 21.734], [7.03, 4.198, 21.936], [7.403, 6.063, 18.17], [7.029, 0.697, 21.935], [3.222, 5.934, 20.061], [4.261, 5.956, 23.697], [8.42, 6.039, 20.008], [1.345, 5.639, 16.238], [5.559, 4.197, 23.323], [4.7, 0.727, 19.639], [7.029, 7.698, 21.938], [4.34, 4.179, 19.587], [1.778, 0.696, 21.932], [9.557, 0.697, 21.745], [9.517, 2.447, 23.7], [6.704, 9.448, 23.751], [1.775, 4.2, 21.926], [2.893, 9.445, 22.215], [4.262, 9.448, 23.688], [9.852, 0.577, 19.592], [2.141, 2.236, 18.265], [0.312, 0.695, 23.326], [9.556, 4.2, 21.746], [5.554, 7.697, 23.324], [6.491, 0.866, 18.28], [0.313, 4.196, 23.327], [8.397, 9.426, 20.119], [0.31, 7.694, 23.33], [3.162, 0.639, 14.766], [1.459, 5.942, 23.75], [0.535, 5.895, 19.942], [1.46, 2.449, 23.743], [6.118, 7.671, 18.093], [9.093, 10.385, 17.903], [7.475, 7.108, 12.267], [2.895, 5.947, 22.218], [8.145, 9.447, 22.228], [4.262, 2.448, 23.688], [9.663, 4.224, 19.571], [6.703, 2.447, 23.747], [10.108, 7.344, 15.416], [8.672, 7.755, 18.058], [8.147, 2.447, 22.226], [9.904, 7.68, 19.703], [2.894, 2.449, 22.213], [5.611, 2.605, 19.997], [8.482, 2.27, 20.081], [9.557, 7.694, 21.745], [0.331, 2.483, 19.224], [1.802, 6.073, 18.312], [7.217, 9.438, 18.404], [4.304, 7.696, 21.736], [0.719, 7.856, 18.105], [8.072, 4.413, 14.871], [7.302, 2.898, 15.521], [0.474, 9.457, 20.045], [5.69, 5.65, 19.35], [7.481, 9.057, 16.302], [8.209, 5.749, 16.216], [1.935, 9.16, 18.775], [6.235, 8.638, 12.006], [3.178, 7.672, 18.192], [1.297, 3.969, 15.397], [9.18, 1.183, 13.296], [9.38, 8.887, 16.499], [7.042, 2.55, 18.851], [5.519, 2.439, 15.911], [7.976, 4.052, 18.397], [10.122, 5.336, 17.795], [0.97, 8.012, 14.008], [2.238, 3.865, 13.939], [3.703, 9.548, 13.894], [10.204, 10.04, 15.351]]}, "structure_after_r2SCAN": {"cell_angstrom": [10.5, 10.5, 29.0], "elements": "O O O O Si Si O Si Si Si Si O O Si O O O O Si O O O Si O O O Si Si O Si Si Si Si O O O O Si O O O Si O Si O O O O Si O O O O O O Si Si O Si O O O O O Si O O O O Si O O Hf O O O O O O O O O O O O O O Hf O Hf O Hf O O Hf O O O O O Hf Hf O Hf O O O O O Hf O Hf Hf Hf O Hf O Hf O Hf O O O O O O Hf Hf Hf O Hf O O O Hf Hf Hf O O O O Hf Hf O O Ga O O O O O Ga O O Ga O Ga Ga Te O O Ga O Te O", "tags": "111001101011111101001001001001000101011101111011100000110100111010100101112111121122211222112212121121212222222112221212121211122212112121121112111111111111111111111", "positions_angstrom": [[10.014, 3.24, 11.983], [7.266, 0.594, 11.693], [1.455, 1.617, 12.573], [1.158, 9.436, 7.326], [10.282, 9.322, 8.132], [8.284, -0.045, 12.776], [1.807, 2.826, 10.236], [3.871, 9.848, 6.64], [10.387, 1.707, 12.192], [7.702, 5.45, 6.592], [3.943, 0.182, 9.491], [3.835, 6.874, 10.8], [1.711, 5.231, 11.216], [10.14, 5.29, 16.0], [2.274, 6.786, 13.153], [7.719, 3.992, 13.054], [6.388, 6.367, 6.392], [10.25, 0.628, 10.987], [8.786, 3.986, 8.985], [4.925, 8.612, 6.47], [10.32, 4.404, 9.368], [4.45, 1.598, 8.962], [5.206, 7.167, 7.153], [8.957, 9.108, 11.971], [5.641, 7.363, 8.718], [8.546, 9.056, 5.552], [2.949, 6.028, 11.919], [4.771, 2.083, 7.448], [7.656, 3.997, 5.857], [1.347, 4.36, 9.906], [1.164, 9.407, 5.714], [3.706, 4.853, 8.048], [9.131, 0.048, 5.955], [4.806, 4.948, 9.243], [3.899, 6.18, 7.113], [8.056, 3.705, 10.393], [9.299, 10.493, 7.585], [8.707, 4.225, 11.803], [7.492, 9.925, 14.047], [4.958, 0.148, 12.795], [9.624, 7.906, 7.672], [10.45, 9.513, 11.247], [4.125, 5.056, 12.531], [6.853, 8.582, 14.706], [5.247, 10.056, 10.16], [0.422, 7.996, 5.306], [3.865, 2.531, 11.987], [6.432, 6.151, 10.945], [5.182, 6.372, 9.968], [3.931, 3.467, 7.217], [6.352, 2.299, 7.316], [4.395, 0.877, 6.405], [0.125, 0.099, 5.249], [2.744, 9.601, 5.455], [10.104, 3.969, 14.93], [2.528, 1.891, 11.353], [9.46, 7.758, 6.036], [0.946, 8.973, 12.375], [7.792, 2.586, 6.663], [8.871, 6.288, 5.816], [9.112, 5.795, 11.772], [2.355, 8.581, 15.1], [7.26, 7.222, 13.945], [8.246, 1.367, 5.673], [5.928, 10.152, 11.596], [8.867, 2.793, 7.874], [2.813, 0.458, 10.623], [2.251, 5.004, 8.747], [7.91, 5.144, 8.197], [3.977, 3.608, 13.212], [3.472, 9.816, 8.228], [10.534, 9.041, 9.714], [1.478, -0.134, 15.605], [5.256, 8.832, 14.952], [1.623, 8.874, 23.51], [1.426, 1.891, 16.133], [2.882, 3.644, 17.938], [5.505, 3.213, 17.22], [5.216, 3.343, 14.285], [6.866, 5.376, 23.513], [3.367, 9.005, 19.785], [1.494, -0.315, 17.618], [1.938, 7.124, 21.693], [9.681, 8.879, 23.46], [9.677, 5.383, 23.468], [3.908, 0.611, 17.708], [3.244, 1.844, 19.87], [5.718, 0.126, 23.082], [4.468, 3.633, 21.5], [8.31, 5.379, 21.991], [5.82, 8.87, 19.557], [4.784, 7.048, 19.322], [4.468, 0.126, 21.495], [7.193, 3.628, 21.697], [7.522, 5.493, 17.969], [7.192, 0.127, 21.697], [3.372, 5.369, 19.82], [4.424, 5.386, 23.458], [8.571, 5.476, 19.796], [1.435, 5.146, 16.082], [5.722, 3.628, 23.085], [4.844, 0.178, 19.394], [7.192, 7.128, 21.7], [4.514, 3.635, 19.315], [1.941, 0.126, 21.693], [9.72, 0.128, 21.507], [9.68, 1.877, 23.462], [6.866, 8.878, 23.513], [1.938, 3.63, 21.687], [3.056, 8.875, 21.977], [4.425, 8.879, 23.45], [10.026, 0.003, 19.364], [2.279, 1.712, 18.061], [0.475, 0.126, 23.088], [9.719, 3.63, 21.508], [5.717, 7.127, 23.086], [6.646, 0.302, 18.069], [0.476, 3.627, 23.089], [8.561, 8.883, 19.884], [0.473, 7.125, 23.091], [3.184, 0.348, 14.59], [1.622, 5.372, 23.511], [0.69, 5.335, 19.728], [1.622, 1.88, 23.504], [6.248, 7.116, 17.868], [9.301, 9.788, 17.649], [7.664, 7.169, 12.031], [3.058, 5.378, 21.98], [8.308, 8.878, 21.989], [4.425, 1.878, 23.449], [9.813, 3.664, 19.349], [6.866, 1.877, 23.509], [10.208, 6.828, 15.295], [8.783, 7.188, 17.856], [8.31, 1.877, 21.988], [10.05, 7.104, 19.473], [3.057, 1.879, 21.975], [5.766, 2.056, 19.74], [8.644, 1.685, 19.859], [9.72, 7.124, 21.507], [0.482, 1.92, 19.027], [1.95, 5.53, 18.097], [7.353, 8.873, 18.198], [4.467, 7.126, 21.497], [0.854, 7.308, 17.88], [8.191, 3.812, 14.762], [7.435, 2.319, 15.511], [0.644, 8.891, 19.816], [5.842, 5.134, 19.2], [7.611, 8.58, 16.124], [8.316, 5.213, 16.022], [2.084, 8.612, 18.51], [6.34, 8.644, 11.889], [3.318, 7.119, 17.967], [1.417, 3.491, 15.242], [9.396, 1.026, 13.305], [9.505, 8.324, 16.308], [7.23, 1.955, 18.648], [5.585, 2.096, 15.702], [8.099, 3.486, 18.202], [10.208, 4.794, 17.61], [1.014, 7.826, 13.974], [2.626, 3.55, 14.015], [3.844, 9.304, 13.719], [10.401, 9.332, 15.004]]}, "run_times": ["melt and quench of 2 cells with the learned potential PET-MAD, 64 runs (165 atoms): 2,039 to 6,008 s each on 4 vCPUs (AMD EPYC, Intel Xeon).", "r²SCAN relaxation, 128 runs (165 atoms): 120 to 684 s each on 16 vCPUs (AMD EPYC, Intel Xeon).", "HSE06 single point, 4 runs (165 atoms): 611 to 783 s each on 16 vCPUs (AMD EPYC)."]}